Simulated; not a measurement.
{"formula": "Na3Ce2PuTe6", "space_group": "C2/m", "property": "effective masses", "method": {"name": "r²SCAN+rVV10 without spin–orbit coupling or phonons, as the bare bands' conductivity masses, averaged over each edge's carriers at 300 K", "program": "The DFT code and BoltzTraP2 26.3.1"}, "notes": ["A carrier's mass is the harmonic mean over directions.", "The distance to the next band is the least at one k-point, among the states within 0.1 eV of the edge.", "A density-of-states mass is that of one band with both spins which would hold as many carriers.", "The moments are held in their order, which a real crystal may have lost at 300 K. Another order, even of nearly the same energy, can halve or double a heavy mass.", "Values are capped at 50 mₑ. A heavier mass is only rough, and the interpolation's noise can make it far too light.", "In reality an actinide's 5f bands are much changed by spin–orbit coupling and by correlation, which are left out, so the figures for any edge that is made of them are only a rough guide.", "Coordinates of k are in the reciprocal axes of the conventional cell.", "The remaining notes are on the crystal's structure and ground state.", "r²SCAN leaves the 4f electron of trivalent Ce at the Fermi level, which can make an insulator a metal. A partly filled 4f shell has several states in r²SCAN, and a calculation can end in one that is up to 0.1 eV per atom above the lowest.", "A partly filled 5f shell has several states in r²SCAN, and a calculation can end in one that is up to 0.1 eV per atom above the lowest, with another gap and another ranking of the magnetic orders.", "Spin–orbit coupling, which is left out, splits the 5f bands of plutonium, and may change the band gap markedly.", "Beside the open 4f shell of trivalent Ce, Eu or Yb, the gap in r²SCAN+rVV10 usually opens at the 4f levels, and was 4 to 8 times too narrow in our tests on five oxides.", "r²SCAN+rVV10 can choose the wrong magnetic order, or give one to a crystal that really has none."], "caution": "Some of these results are doubtful; see the notes after them.", "values": {"electron_mass_mₑ": 14, "electron_masses_by_direction_mₑ": {"at 5° from [101]": 7.6, "along b": 18, "at 6° from [10−1]": 44}, "electron_density_of_states_mass_mₑ": 7.4, "effective_density_of_conduction_states_at_300_K_per_cm3": 5e+20, "conduction_bottom_at": "zone-boundary point k = (0, 1, 0.5)", "distance_to_the_next_conduction_band_of_its_spin_eV": 0.0, "distance_to_the_conduction_bottom_of_the_other_spin_eV": 0.72, "hole_mass_mₑ": 48, "hole_masses_by_direction_mₑ": {"along b": 28, "at 4° from a": "over 50", "at 4° from the normal to the ab plane": "over 50"}, "hole_density_of_states_mass_mₑ": 15, "effective_density_of_valence_states_at_300_K_per_cm3": 1.5e+21, "valence_top_at": "zone-boundary point k = (0.5, 0.5, 0)", "distance_to_the_next_valence_band_of_its_spin_eV": 0.0, "distance_to_the_valence_top_of_the_other_spin_eV": 0.8}, "structure": {"cell": {"a": 7.894, "b": 13.661, "c": 7.826, "beta": 109.55}, "sites": [["Na", "2a", 0, 0, 0], ["Na", "4g", 0, 0.3324, 0], ["Ce", "4h", 0, 0.1665, 0.5], ["Pu", "2d", 0, 0.5, 0.5], ["Te", "4i", 0.251, 0, 0.7423], ["Te", "8j", 0.2458, 0.3355, 0.7423]], "relaxed_in": "r²SCAN+rVV10", "starting_structure": "a calculated one from the Alexandria database"}, "ground_state": {"method": "r²SCAN+rVV10", "program": "dft", "energy_above_hull_meV_per_atom": 8, "magnetic_order": "ferromagnetic", "kind_of_order_is_decided_in_this_method": false}, "notes_on_the_results": {"notes": ["The valence band comes within 0.02 eV of its top at the zone-boundary point k = (0, 1, 0.5) too.", "Holes, whose edge lies at the zone-boundary point k = (0.5, 0.5, 0): 27.6 mₑ along b, 57 at 4° from a and 120 at 4° from the normal to the ab plane, with a harmonic mean of 48.3. Their band comes within 0.02 eV of that edge at the zone-boundary point k = (0, 1, 0.5), where the gap counts as direct. Their density-of-states mass, that of one band with both spins which would hold as many carriers as all their valleys do, is 15.1 mₑ. At the edge's own wavevector, the next band of its spin lies 0.06 eV lower. Among the states within 0.1 eV of the edge, that vertical distance falls to zero. The other spin's edge lies about 0.80 eV lower.", "HSE06 puts the conduction bottom at zone-boundary point k = (0.5, 0.5, −0.5), so the electrons' masses may differ from these.", "HSE06 puts the valence top at Γ, so the holes' masses may differ from these.", "The gap of these bands, 0.44 eV, is well under HSE06's, 1.73, so their edges may be other states than the real ones, or have other shapes.", "The conduction band may be cerium's 4f, which r²SCAN misplaces.", "The remaining notes are on the crystal's structure and ground state.", "The ground state's moments on plutonium are the spins alone, without the orbital moments that spin–orbit coupling brings. The real moments on plutonium, and their order, may be quite different, or they may vanish.", "The magnetic order is undecided, since the runs disagree on how the lowest states rank.", "An earlier run with moments ended about 25 meV per atom below the ground state that is given, in a state of the electrons that the final runs didn't find again. So the crystal's energy is probably too high by about that, and the differences between its magnetic orders are in doubt."], "on_the_method": {"known_error": "We have no test on magnets or on bands as narrow as its electrons' and holes', whose masses depend strongly on the functional, and whose real carriers often hop as small polarons."}}, "run_times": {"this_property": ["r²SCAN+rVV10 single point with band energies, 9 runs (12 atoms, 96 k-points, spin-polarised): from 11 min to 20 min (both of those: bands at 46 k-points) on 16 vCPUs (Intel Xeon), summing to 2.2 h.", "BoltzTraP2, band interpolation and Boltzmann transport (12 atoms, 7 bands, 265 irreducible k-points): 6 s on 4 vCPUs (Intel Xeon).", "Together these used 35 vCPU-hours."]}}